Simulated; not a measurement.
{"formula": "Zn4SeS3", "space_group": "P-43m", "property": "a dopant's or impurity's charge states, levels and formation energy", "of": {"defect": "F on S's site"}, "series": ["Guests on S's site in Zn4SeS3 (P-43m)", "F on S's site in different crystals"], "results": {"r²SCAN": {"method": {"name": "r²SCAN supercell at one k-point, searched from several starting structures in PBEsol, corrected for its size, and set against HSE06's band edges, with the energies of the states that are stable or nearly so from a larger supercell of 96 atoms", "program": "VASP 6.6.1 for the supercells and the alignment of the band edges, and our DFT code for the host's permittivities, gap in HSE06 and competing phases, with our own scripts for the search, the relaxations and the size correction", "known_error": "As it's run here, 16 levels of single donors were 0.12 eV from measured ones on average, or 39% of their mean depth. It gave no value for 4 more, which may be the harder ones. The tests of the method as it's run here weren't blind: the calculation, and our rules for which values count, were refined after results on those cases had been seen, though nothing was fitted to them. With earlier builds and no larger supercell, a blind test missed our pass mark on 20 donors, whose depths were 0.15 eV from measured ones on average (75% of the mean depth). Formation energies were checked only for 8 interstitial 3d metals in Si, and were 0.43 eV (16%) from measured ones on average, and mostly too low.", "formation_energies": "They are VASP's, all raised by 0.04 eV, which is our DFT code's difference from it on single points at a charge of +1, each with its own elements. That is because VASP's PAW files here are lighter."}, "values": {"host_band_gap_in_HSE06_eV": 3.03, "stable_charges": [1, -1], "transition_levels": [{"charges": "+1/-1", "above_valence_band_eV": 2.22, "below_conduction_band_eV": 0.82}], "formation_energy_with_fermi_level_at_valence_band_top_eV": {"+1": -0.59, "-1": 3.84}, "formation_energy_with_fermi_level_in_mid_gap_eV": 0.92, "growth_for_these_energies": {"favours_the_defect": "most", "chemical_potentials_from_elements_at_0_K_eV": {"F": -3.9, "S": -1.97}, "in_equilibrium_with": ["the phases into which the crystal would decompose, in its place", "elemental Zn", "solid ZnS from the Materials Project", "solid ZnF₂ from the Materials Project"]}}, "bader_charges": {"method": "Bader's partition of r²SCAN's density in our DFT code, on VASP's structures and spins, in units of e. They are usually much smaller than formal charges.", "by_the_cell's_charge": {"+1": {"guest": -0.79, "atom_that_it_replaces": -0.97, "nearest_neighbours": [{"element": "Zn", "count": 2, "mean_charge": 1.06, "in_the_perfect_crystal": 0.93}]}, "−1": {"guest": -0.82, "atom_that_it_replaces": -0.97, "nearest_neighbours": [{"element": "Zn", "count": 2, "mean_charge": 1.04, "in_the_perfect_crystal": 0.93}]}}}, "second_code": {"method": "Our DFT code repeated the stable states in r²SCAN as single points on VASP's structures and spins, with its own PAW files and its own energies of the elements. It then searched each for a lower electronic state, with the spin free and the atoms held. The structures, the band edges, any change in a larger supercell and any hydrogen-like estimate are taken from the first calculation, so those aren't checked.", "levels_above_valence_band": {"(+1/−1)": {"VASP_eV": 2.22, "dft_eV": 2.22, "difference_as_percent_of_the_gap": 0.1}}, "formation_energy_from_the_elements_in_mid_gap": {"VASP_eV": -1.05, "dft_eV": -1.01, "difference_as_percent": 3.4}, "search_by_charge": {"+1": "It found no state more than 0.05 eV lower.", "−1": "It found no state more than 0.05 eV lower."}}, "g0w0": {"method": "Our DFT code ran G₀W₀ from r²SCAN, without spin–orbit coupling, on the host's own cell, with a k-mesh of 3×3×3, and on the defect's closed shells, with the supercell's 48 sites and one k-point. A closed shell's quasiparticle gives the level with the atoms held, and our own code corrects that for the cell's size, taking its charge as a point. VASP's energy of the relaxation that follows is added where an electron leaves, and subtracted where one arrives. A level that takes several electrons at once is the mean of its steps. These levels weren't converged in the cell's size or checked against measurements, and a d or f level can depend strongly on the functional from which G₀W₀ starts.", "host's_gap_eV": 3.4, "levels": {"(+1/−1)": {"r²SCAN's_level_as_percent_of_HSE06's_gap": 73, "G₀W₀'s_level_above_its_valence_band_eV": 2.56, "as_percent_of_its_gap": 75, "steps": [{"from_charge": 1, "to_charge": 0, "G₀W₀'s_level_with_the_atoms_held_eV": 4.05, "r²SCAN's_relaxation_energy_eV": 1.07}, {"from_charge": -1, "to_charge": 0, "G₀W₀'s_level_with_the_atoms_held_eV": 1.47, "r²SCAN's_relaxation_energy_eV": 0.7, "change_in_a_larger_supercell_eV": -0.03}]}}}}, "HSE06": {"method": {"name": "HSE06 supercell at one k-point, with the atoms relaxed from where r²SCAN left them after a search in PBEsol, and corrected for its size, with r²SCAN's changes of energy in a larger supercell of 96 atoms", "program": "Our DFT code, after the semilocal runs in VASP 6.6.1, with our own scripts for the search, the relaxations and the size correction", "known_error": "As it's run here, 19 levels of single donors were 0.10 eV from measured ones on average, or 32% of their mean depth. It gave no value for 1 more, which may be the harder ones. The tests of the method as it's run here weren't blind: the calculation, and our rules for which values count, were refined after results on those cases had been seen, though nothing was fitted to them. With an earlier build of VASP, no larger supercell and the atoms held, a blind test missed our pass mark on 20 donors, whose depths were 0.13 eV from measured ones on average (59% of the mean depth)."}, "values": {"host_band_gap_eV": 3.03, "stable_charges": [1, -1], "transition_levels": [{"charges": "+1/-1", "above_valence_band_eV": 2.32, "below_conduction_band_eV": 0.72}]}}, "DD-RSH-CAM": {"method": {"name": "DD-RSH-CAM supercell at one k-point, with the atoms relaxed from where r²SCAN left them after a search in PBEsol, and corrected for its size, with r²SCAN's changes of energy in a larger supercell of 96 atoms", "program": "Our DFT code, after the semilocal runs in VASP 6.6.1, with our own scripts for the search, the relaxations and the size correction", "known_error": "As it's run here, 20 levels of single donors were 0.15 eV from measured ones on average, or 50% of their mean depth, and mostly too deep. The tests of the method as it's run here weren't blind: the calculation, and our rules for which values count, were refined after results on those cases had been seen, though nothing was fitted to them. With an earlier build of VASP, no larger supercell and the atoms held, a blind test missed our pass mark on 17 donors, whose depths were 0.19 eV from measured ones on average (79% of the mean depth)."}, "values": {"host_band_gap_eV": 3.71, "stable_charges": [1, -1], "transition_levels": [{"charges": "+1/-1", "above_valence_band_eV": 2.7, "below_conduction_band_eV": 1.01}]}}}, "formation_energy_from_the_elements_in_mid_gap": {"about": "The guest comes from its element at 0 K, and any atom that it replaces returns to its own, so no compound limits their chemical potentials. The Fermi level is in the middle of HSE06's gap, and each method has its own lowest charge there. The elements have r²SCAN's structures and magnetic orders in each method, but for weak moments and moves worth under 0.05 eV, and any change that r²SCAN found in a larger supercell is added in each. Unless it's noted otherwise, the r²SCAN and rev-vdW-DF2 values are VASP's, shifted by our DFT code's difference from it on single points in r²SCAN. The HSE06 value comes from the same code and supercells as its levels, with no dispersion forces. The rev-vdW-DF2 value comes from single points in VASP on r²SCAN's structures and spins, at each charge within 0.5 eV of the lowest in r²SCAN. HSE06's and rev-vdW-DF2's formation energies haven't been checked against measurements.", "r²SCAN": {"program": "VASP, shifted towards our DFT code", "charge": 1, "energy_eV": -1.01}, "HSE06": {"program": "our DFT code", "charge": 1, "energy_eV": -1.06, "by_charge_with_fermi_level_at_valence_band_top_eV": {"+1": -2.58, "−1": 2.05}}, "rev-vdW-DF2": {"program": "VASP, shifted towards our DFT code", "charge": 1, "energy_eV": -0.94}, "agreement": {"on_the_sign": "they agree", "spread_eV": 0.12, "spread_as_percent_of_the_mean_size": 12}}, "explaining_quantities": {"about": "These are for the first supercell, and the charges that came out stable, except those whose energy is only an estimate. Each functional relaxes from the last one's structure, and stops once it's predicted to gain under 8 meV more (16 in r²SCAN, after its first step), so distances may be a few hundredths of an Å off its own minimum, or still the last one's. One k-point can split bonds that should be equal, by as much as 6% for a soft centre in a narrow gap, and so a splitting of that size doesn't show a real distortion. A guest's move off its site may be false too. Orbitals are Kohn–Sham ones at the supercell's one k-point, which misses the band edges, and count from that functional's own valence-band top with no correction for the cell's charge, so they aren't transition levels. The nearest atoms needn't all be bonded.", "host_band_edges_on_r²SCAN's_structure_with_the_mean_potentials_aligned": {"r²SCAN": {"valence_band_top_eV": 0.0, "conduction_band_bottom_eV": 2.4}, "HSE06": {"valence_band_top_eV": -0.42, "conduction_band_bottom_eV": 2.62}}, "host_static_permittivity_in_r²SCAN_principal_values": [8.8, 8.8, 8.8], "r²SCAN": {"moments_and_shares": "within VASP's atomic spheres", "nearest_atoms_of_the_replaced_atom_Å": {"Zn": [2.34, 2.34, 2.34, 2.34]}, "by_charge": {"+1": {"nearest_atoms_Å": {"Zn": [2.01, 2.01, 3.26, 3.29]}, "guest_off_its_site_Å": 0.63, "largest_move_of_a_host_atom_Å": 0.52, "the_cell's_moment_μB": 0, "highest_filled_orbital": {"eV": -0.55, "percent_on_the_guest": 0}, "lowest_empty_orbital": {"eV": 3.25, "percent_on_the_guest": 3}}, "-1": {"no_atom_moved_in_this_functional": true, "nearest_atoms_Å": {"Zn": [1.97, 1.98, 2.89, 2.93]}, "guest_off_its_site_Å": 1.17, "largest_move_of_a_host_atom_Å": 0.67, "the_cell's_moment_μB": 0, "highest_filled_orbital": {"eV": 0.91, "percent_on_the_guest": 4}, "lowest_empty_orbital": {"eV": 3.65, "percent_on_the_guest": 1}}}}, "HSE06": {"moments_and_shares": "Hirshfeld's and Voronoi's, in our DFT code", "nearest_atoms_of_the_replaced_atom_Å": {"Zn": [2.34, 2.34, 2.35, 2.35]}, "by_charge": {"+1": {"nearest_atoms_Å": {"Zn": [2.0, 2.01, 3.23, 3.26]}, "guest_off_its_site_Å": 0.61, "largest_move_of_a_host_atom_Å": 0.5, "the_cell's_moment_μB": 0, "highest_filled_orbital": {"eV": -0.56, "percent_on_the_guest": 0}, "lowest_empty_orbital": {"eV": 3.93, "percent_on_the_guest": 12}}, "-1": {"nearest_atoms_Å": {"Zn": [1.97, 1.97, 2.91, 2.93]}, "largest_move_of_a_host_atom_Å": 0.67, "the_cell's_moment_μB": 0, "highest_filled_orbital": {"eV": 1.08, "percent_on_the_guest": 5}, "lowest_empty_orbital": {"eV": 4.31, "percent_on_the_guest": 3}}}}, "DD-RSH-CAM": {"moments_and_shares": "Hirshfeld's and Voronoi's, in our DFT code", "nearest_atoms_of_the_replaced_atom_Å": {"Zn": [2.35, 2.35, 2.35, 2.35]}, "by_charge": {"+1": {"nearest_atoms_Å": {"Zn": [1.97, 1.97, 3.14, 3.17]}, "guest_off_its_site_Å": 0.57, "largest_move_of_a_host_atom_Å": 0.44, "the_cell's_moment_μB": 0, "highest_filled_orbital": {"eV": -0.55, "percent_on_the_guest": 0}, "lowest_empty_orbital": {"eV": 4.44, "percent_on_the_guest": 12}}, "-1": {"nearest_atoms_Å": {"Zn": [1.92, 1.92, 2.9, 2.91]}, "guest_off_its_site_Å": 1.2, "largest_move_of_a_host_atom_Å": 0.65, "the_cell's_moment_μB": 0, "highest_filled_orbital": {"eV": 1.37, "percent_on_the_guest": 5}, "lowest_empty_orbital": {"eV": 4.99, "percent_on_the_guest": 3}}}}}, "structure": {"host": {"relaxed_in": "r²SCAN", "relaxed_by": "our DFT code", "cell": {"a": 5.459}, "sites": [["Zn", "4e", 0.2564, 0.2564, 0.2564], ["Se", "1a", 0, 0, 0], ["S", "3c", 0, 0.5, 0.5]], "starting_structure": "an ordered model of a disordered alloy, made by putting other elements into a structure from the Materials Project or the Crystallography Open Database and relaxing it with the learned potential PET-OMat"}, "defect_in_r²SCAN": {"supercell_vectors_Å": [[-5.459, -5.459, 5.459], [-5.459, 5.459, 5.459], [-5.459, 0.0, -10.918]], "the_16_nearest_atoms_from_the_guest_by_charge_Å": {"+1": [["Zn", 0.87, -1.29, -1.27], ["Zn", 0.88, 1.27, 1.29], ["Zn", -2.36, 1.6, -1.58], ["Zn", -2.35, -1.62, 1.64], ["S", 2.13, 0.01, -2.71], ["S", 2.13, 2.72, -0.02], ["S", 2.13, -2.74, 0.03], ["S", 2.13, -0.03, 2.74], ["Se", -0.63, -2.65, -2.62], ["Se", -0.61, 2.63, 2.66], ["Se", -0.62, 2.7, -2.7], ["Se", -0.57, -2.72, 2.72], ["Zn", 3.49, 1.33, -1.32], ["Zn", 3.48, -1.35, 1.35], ["S", -3.4, -0.04, -2.73], ["Zn", 0.74, 1.26, -4.11]], "-1": [["Zn", 0.46, -1.36, -1.36], ["Zn", 0.49, 1.36, 1.35], ["Zn", -2.63, 0.86, -0.84], ["Zn", -2.66, -0.87, 0.87], ["S", 1.65, 0.02, -2.78], ["S", 1.65, -0.03, 2.78], ["S", 1.65, 2.78, -0.05], ["S", 1.66, -2.8, 0.0], ["Zn", 2.93, -1.33, 1.31], ["Zn", 2.98, 1.44, -1.45], ["Se", -1.24, -2.53, 2.51], ["Se", -1.31, 2.52, -2.49], ["Se", -1.21, -2.64, -2.6], ["Se", -1.12, 2.65, 2.65], ["Zn", 0.16, 1.35, -4.03], ["S", 4.3, 0.01, -0.06]]}}}, "notes": {"on all the methods": ["Charges from +1 to −1 were calculated, in a supercell of 48 atoms whose images lie 9.5 Å apart. There, at one mean-value k-point, away from Γ, VASP relaxed 42 defect structures with PBEsol, and then, with r²SCAN, the best at each charge that the defect held. A relaxation stops, often at its first step in the second functional, once it is predicted to gain under 4 meV more in the first or 8 meV in the second (16 after its first step), and that gain is counted. One that runs out of steps may have up to 50 meV left. The size correction (after Kumagai and Oba) uses a static permittivity of 8.8. Of the structures in PBEsol, 28 began from random distortions, at charges of +1, 0 and −1. Where PBEsol left other forms near the best there, the lowest few were relaxed in r²SCAN too. Last, four in PBEsol began from the best structure of a nearby charge. That stage found no clearly lower state that is counted.", "Only the nearest neighbours are listed, so longer bonds may be left out.", "Every value leaves out spin–orbit coupling, which in r²SCAN narrows the host's gap by 0.05 eV (2%).", "The host was relaxed with its symmetry kept. On a coarser k-mesh that both codes took, VASP's gap with the supercell's PAW files differs from our DFT code's in HSE06 by −0.020 eV (−0.7%), and in DD-RSH-CAM by −0.018 eV (−0.5%).", "DD-RSH-CAM's share of exact exchange comes from the electronic permittivity in r²SCAN, and wasn't made self-consistent. Fitted to the screening in the random-phase approximation on r²SCAN's bands, its inverse range is 1.28 Å⁻¹.", "The search can still miss a lower structure. In 91 settled defects of a random sample, twelve further random starting structures at each charge that they held lowered the least energy at some Fermi level by over 0.1 eV in 11, in r²SCAN's first supercell. The median of those falls was 0.4 eV (17% of the gap), and the largest 1.9 eV. Counting unstable charges too, 27 of 424 states fell by over 0.1 eV. This record's values include no such further random structures.", "To scale any error here, 0.1 eV is 3.3% of this crystal's gap in HSE06. The tests and other runs of ours that the methods' notes cite mostly used earlier builds of the programs."], "on r²SCAN": ["Aligned by the mean electrostatic potential, HSE06's valence-band top lies 0.42 eV below r²SCAN's, and its conduction-band bottom 0.21 eV above r²SCAN's, whose gap is 2.40 eV with the supercell's settings. Unless it is said below, a deep level stays put while those edges move, so its depth changes by that edge's shift.", "With r²SCAN, VASP also relaxed the states that are stable or nearly so in a larger supercell, of 96 atoms whose images lie 13.4 Å apart, and corrected them likewise. That changed their energies by 0.00 eV at +1, 0.00 eV at 0, −0.02 eV at 0 with the electron trapped and −0.03 eV at −1. The results include those changes, while the structures and the relaxation that follows a capture are the first cell's. Any other charge takes the change of the nearest one that was repeated without a trapped carrier. Counting from the valence-band top, the first cell alone gave (+1/−1) at 2.23 eV.", "The level (+1/−1) takes more than one electron at once (negative U), and there the charge 0 lies 0.22 eV higher with its electron self-trapped (and its self-interaction taken out).", "At a charge of +1, it has 2 Zn at 2.01 Å, where S had 4 Zn at 2.34 Å (of which 2 Zn are now 3.26 to 3.29 Å away), and lies 0.6 Å off the site. At a charge of −1, it has 2 Zn at 1.98 Å, where S had 4 Zn at 2.34 Å (of which 2 Zn are now 2.89 to 2.93 Å away), and lies 1.2 Å off the site.", "These energies put the crystal 8 meV per atom above its competing phases of other formulas, which is within the functional's error, so it is taken as level with them, which narrows the chemical potentials' range or fixes them.", "The following capture's numbers are only for information, and aren't settled, since one of its two states is never stable. At a charge of 0 the defect can capture a hole from the valence-band top, which frees 2.44 eV. The atoms then move, by 9.8 amu^½ Å in mass-weighted distance, and give 1.46 eV to phonons, so the emission peaks at 0.98 eV. Of that relaxation, 0.13 eV is the correction for the cell's size, mostly for the ions' polarisation beyond it. The motion and its forces are only those within the cell. By the forces that set off that motion, the phonons' mean energy is 19 meV, and so the Huang–Rhys factor is 77. That makes the band 0.39 eV wide at half its height in the cold, and 0.66 eV at 300 K. The two states' parabolas cross 0.16 eV up, which is the classical barrier to capture without light. Any error in HSE06's gap passes into these energies. This capture is at the level (+1/0), 2.44 eV above the valence-band top and 0.60 eV below the conduction-band bottom. That isn't among the levels above, since the state at a charge of 0 misses being stable by 0.22 eV where it comes nearest. In that state the electron traps itself. It is shared by two Zn, which close from 4.55 to 3.05 Å and hold 22% of its orbital each.", "With the Fermi level at the valence-band top, the formation energy is 1.84 eV at a charge of 0. By these runs that charge is never stable.", "F₂ is taken as no richer than at 1000 K and 1 bar, and all else is at 0 K. With the Fermi level less than 0.59 eV above the valence-band top its energy is below zero, so it would form until it had pushed the Fermi level back.", "HSE06 often makes so wide a gap too narrow, by a few tenths of an eV or, in the widest, by over 2 eV, so levels may lie further from one edge or both than is given, and one just inside the true gap may be missed. The edges' error also passes into the formation energies of charged states, and of those with a shallow or localised carrier.", "The chemical potentials rest on energies at 0 K in r²SCAN, by our DFT code, of the elements, the host and any competing phases, each relaxed within its symmetry and searched for lower magnetic states in small cells. Those phases were picked from lists of known and predicted crystals by earlier calculations and learned potentials' estimates, so one may have been missed. Unmeasured cells that seem to be only the host with a little of the guest weren't counted."], "on HSE06": ["Our DFT code then relaxed the perfect cell and four of the defect's structures in HSE06, on the same lattice. The perfect cell's atoms moved by up to 0.01 Å, which gained 0.00 eV, and the defect's structures were given the same moves beforehand. The valence-band top and the gap of 3.03 eV are HSE06's by our DFT code for the crystal's own cell, whose atoms were relaxed likewise, but on a k-mesh and with its symmetry kept. That hardly changed the gap.", "At each structure's end our DFT code searched for a lower electronic state, with the net spin free. The atoms were held in that search, so it can miss a state that is lower only once they have moved. For the states that count it found none more than 0.03 eV lower.", "With r²SCAN, VASP also relaxed the states that are stable or nearly so in a larger supercell, of 96 atoms whose images lie 13.4 Å apart, and corrected them likewise. That changed their energies by 0.00 eV at +1, −0.02 eV at 0 and −0.03 eV at −1. HSE06 wasn't run in that cell, and its energies at those charges are given the same changes. Any other charge takes the change of the nearest one that was repeated without a trapped carrier. Where its own electron is spread and not trapped, that state takes the change of the one without it.", "As the Fermi level rises through the gap, the defect's charge goes from +1 to −1. (+1/−1) lies 2.32 eV above the valence-band top and 0.72 eV below the conduction-band bottom. It takes more than one electron at once (negative U), and there the charge 0 lies 0.33 eV higher.", "Counting from the valence-band top, the study from r²SCAN's energies, in the same gap, has (+1/−1) at 2.22 eV.", "At a charge of +1, it has 2 Zn at 2.01 Å, where S had 4 Zn at 2.35 Å (of which 2 Zn are now 3.24 Å away), and lies 0.6 Å off the site. At a charge of −1, it has 2 Zn at 1.97 Å, where S had 4 Zn at 2.35 Å (of which 2 Zn are now 2.92 Å away), and lies 1.2 Å off the site.", "The defect's own relaxation in HSE06 gained 0.01 eV at +1, 0.01 eV at 0 and 0.01 eV at −1.", "The following capture's numbers are only for information, and aren't settled, since one of its two states isn't counted as stable. At a charge of −1 the defect can capture a hole from the valence-band top, which frees 1.98 eV. Of that relaxation, 0.11 eV is the correction for the cell's size, mostly for the ions' polarisation beyond it. The motion and its forces are only those within the cell. By the forces that set off that motion, the phonons' mean energy is 27 meV, and so the Huang–Rhys factor is 30. That makes the band 0.34 eV wide at half its height in the cold, and 0.50 eV at 300 K. The two states' parabolas cross 0.43 eV up, which is the classical barrier to capture without light. Any error in HSE06's gap passes into these energies. This capture is at the level (0/−1), 1.98 eV above the valence-band top and 1.05 eV below the conduction-band bottom. That isn't among the levels above, since the state at a charge of 0 misses being stable by 0.33 eV where it comes nearest. In that state, with one unpaired electron and 55% of the atoms' spin on two Zn, it has 2 Zn at 2.01 Å, where S had 4 Zn at 2.35 Å (of which 2 Zn are now 2.82 Å away), and lies 0.8 Å off the site.", "HSE06 often makes so wide a gap too narrow, by a few tenths of an eV or, in the widest, by over 2 eV, so levels may lie further from one edge or both than is given, and one just inside the true gap may be missed."], "on DD-RSH-CAM": ["Our DFT code then relaxed the perfect cell and four of the defect's structures in DD-RSH-CAM, on the same lattice. The perfect cell's atoms moved by up to 0.01 Å, which gained 0.00 eV, and the defect's structures were given the same moves beforehand. The valence-band top and the gap of 3.71 eV are DD-RSH-CAM's by our DFT code for the crystal's own cell, whose atoms were relaxed likewise, but on a k-mesh and with its symmetry kept. That widened the gap by 0.01 eV. DD-RSH-CAM's share of exact exchange falls from 100% at short range to 18% at long range, which is the inverse of the crystal's electronic permittivity, and is half way between at 0.4 Å.", "At each structure's end our DFT code searched for a lower electronic state, with the net spin free. The atoms were held in that search, so it can miss a state that is lower only once they have moved. For the states that count it found none more than 0.03 eV lower.", "With r²SCAN, VASP also relaxed the states that are stable or nearly so in a larger supercell, of 96 atoms whose images lie 13.4 Å apart, and corrected them likewise. That changed their energies by 0.00 eV at +1, −0.02 eV at 0 and −0.03 eV at −1. DD-RSH-CAM wasn't run in that cell, and its energies at those charges are given the same changes. Any other charge takes the change of the nearest one that was repeated without a trapped carrier. Where its own electron is spread and not trapped, that state takes the change of the one without it.", "As the Fermi level rises through the gap, the defect's charge goes from +1 to −1. (+1/−1) lies 2.70 eV above the valence-band top and 1.01 eV below the conduction-band bottom. It takes more than one electron at once (negative U), and there the charge 0 lies 0.24 eV higher.", "Counting from the valence-band top, the study from r²SCAN's energies, in HSE06's gap of 3.0 eV, has (+1/−1) at 2.22 eV. That puts (+1/−1) 0.82 eV below HSE06's conduction-band bottom.", "At a charge of +1, it has 2 Zn at 1.97 Å, where S had 4 Zn at 2.35 Å (of which 2 Zn are now 3.14 to 3.17 Å away), and lies 0.6 Å off the site. At a charge of −1, it has 2 Zn at 1.92 Å, where S had 4 Zn at 2.35 Å (of which 2 Zn are now 2.91 Å away), and lies 1.2 Å off the site.", "The defect's own relaxation in DD-RSH-CAM gained 0.05 eV at +1, 0.04 eV at 0 and 0.05 eV at −1.", "The following capture's numbers are only for information, and aren't settled, since one of its two states isn't counted as stable. At a charge of −1 the defect can capture a hole from the valence-band top, which frees 2.46 eV. The atoms then move, by 4.2 amu^½ Å in mass-weighted distance, and give 0.79 eV to phonons, so the emission peaks at 1.67 eV. Of that relaxation, 0.12 eV is the correction for the cell's size, mostly for the ions' polarisation beyond it. The motion and its forces are only those within the cell. By the forces that set off that motion, the phonons' mean energy is 28 meV, and so the Huang–Rhys factor is 29. That makes the band 0.35 eV wide at half its height in the cold, and 0.50 eV at 300 K. The two states' parabolas cross 0.87 eV up, which is the classical barrier to capture without light. Any error in DD-RSH-CAM's gap passes into these energies. This capture is at the level (0/−1), 2.46 eV above the valence-band top and 1.25 eV below the conduction-band bottom. That isn't among the levels above, since the state at a charge of 0 misses being stable by 0.24 eV where it comes nearest. In that state, with one unpaired electron and 56% of the atoms' spin on two Zn, it has 2 Zn at 1.97 Å, where S had 4 Zn at 2.35 Å (of which 2 Zn are now 2.76 to 2.79 Å away), and lies 0.8 Å off the site."]}, "run_times": ["HSE06 single point, with a search for lower states, in our DFT code, 2 runs (48 atoms): 353 to 503 s each on 8 vCPUs (Intel Xeon).", "HSE06 relaxation, with a search for lower states, in our DFT code, 5 runs (48 atoms): 136 to 1,023 s each on 8 vCPUs (AMD EPYC, Intel Xeon).", "HSE06 band edges of the host in our DFT code, 2 runs (8 atoms): 14 to 27 s each on 16 vCPUs (AMD EPYC, Intel Xeon).", "HSE06 relaxation of the host's own cell in our DFT code (8 atoms): 12 s on 8 vCPUs (AMD EPYC).", "DD-RSH-CAM single point, with a search for lower states, in our DFT code, 2 runs (48 atoms): 513 to 1,148 s each on 8 vCPUs (Intel Xeon).", "DD-RSH-CAM relaxation, with a search for lower states, in our DFT code, 5 runs (48 atoms): 238 to 1,550 s each on 8 vCPUs (AMD EPYC, Intel Xeon).", "DD-RSH-CAM band edges of the host in our DFT code, 2 runs (8 atoms): 21 to 25 s each on 16 vCPUs (AMD EPYC).", "DD-RSH-CAM relaxation of the host's own cell in our DFT code (8 atoms): 11 s on 8 vCPUs (AMD EPYC).", "HSE06 single point of a reference in our DFT code, 2 runs (2 to 32 atoms): 5 to 114 s each on 8 vCPUs (AMD EPYC).", "r²SCAN single point, with a search for lower states, in our DFT code, 3 runs (48 atoms): 57 to 119 s each on 8 vCPUs (Intel Xeon).", "r²SCAN single point of a reference in our DFT code, 2 runs (2 to 32 atoms): 5 to 18 s each on 8 vCPUs (AMD EPYC, Intel Xeon).", "G₀W₀ of the host in our DFT code (8 atoms): 11 s on 16 vCPUs (AMD EPYC).", "G₀W₀ of a doped supercell in our DFT code, 2 runs (48 atoms): 136 to 374 s each on 16 vCPUs (AMD EPYC, Intel Xeon)."]}